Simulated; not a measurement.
{"formula": "RuGa", "space_group": "Pm-3m", "property": "relaxed structure and ground state", "method": {"name": "r²SCAN", "program": "dft", "in_general": "The crystal is relaxed with density functional theory in a plane-wave PAW code, using r²SCAN, a meta-GGA functional, with spin. DFT starts from a learned potential's guess (PET-MAD or PET-OMat) where that lies near the starting structure, and from the starting structure too where the guess goes far. A few collinear magnetic orders are tried wherever a moment survives, and the relaxation keeps the starting symmetry unless such an order lowers it. All this is at 0 K, for perfectly ordered crystals, without zero-point energy, spin–orbit coupling, a Hubbard U or long-range dispersion forces."}, "structure": {"cell": {"a": 2.998}, "sites": [["Ru", "1a", 0, 0, 0], ["Ga", "1b", 0.5, 0.5, 0.5]], "relaxed_in": "r²SCAN", "starting_structure": "a measured one from the Crystallography Open Database", "before_relaxation": {"space_group": "Pm-3m", "cell": {"a": 3.01}, "sites": [["Ru", "1a", 0, 0, 0], ["Ga", "1b", 0.5, 0.5, 0.5]]}}, "values": {"volume_Å3_per_atom": 13.48, "density_g_per_cm3": 10.52, "formation_energy_eV_per_atom": -0.325, "cohesive_energy_eV_per_atom": 4.89, "band_gap_eV": 0.0, "magnetic_order": "none"}, "measured": ["Measured at an unlisted temperature: a = 3.010 Å (Monatshefte für Chemie 94, 838, 1963; COD 1523920). The relaxed volume is 1.2% smaller."], "notes_on_the_results": {"notes": ["Relaxed RuGa: space group Pm-3m, 2 atoms in the primitive cell, 13.48 Å³ per atom, 10.52 g/cm³", "Neighbours: Ru has 8 Ga at 2.60 Å and 6 Ru at 3.00 Å. Ga has 8 Ru at 2.60 Å and 6 Ga at 3.00 Å.", "Formation energy: −0.325 eV per atom, from hcp Ru (space group P6_3/mmc) and α-Ga (space group Cmce).", "Magnetism: no moments.", "This is the lowest state found from five collinear starts. On the structure relaxed from parallel spins, rougher runs with fewer k-points give the states these energies in meV per Ru: parallel (0.2 μB on Ru), −1.0; no moments, 0. With each relaxed and with the full k-points, none of them keeps its moments.", "Band gap (r²SCAN): none, so it is a metal. The density of states at the Fermi level, averaged over about 0.1 eV, is 0.88 per eV per atom."]}, "run_times": {"this_calculation": ["r²SCAN single point, 8 runs: from 2 s (2 atoms, 2,048 k-points, light settings) to 35 s (4 atoms, 1,024 k-points, spin-polarised, light settings) on 4 vCPUs, summing to 84 s.", "r²SCAN relaxation, 4 runs (2 atoms): from 6 s (3,456 k-points, 3 steps) to 70 s (8,788 k-points, spin-polarised, 4 steps) on 4 vCPUs (Intel Xeon), summing to 2.5 min.", "r²SCAN single point with band energies (2 atoms, 1,458 k-points, bands at 288 k-points): 4 s on 4 vCPUs (Intel Xeon).", "Together these used 16 vCPU-minutes."]}}